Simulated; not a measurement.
{"formula": "Ce4B4At5", "space_group": "C2/m", "property": "effective masses", "method": {"name": "r²SCAN+rVV10 without spin–orbit coupling or phonons, as the bare bands' conductivity masses, averaged over each edge's carriers at 300 K", "program": "The DFT code and BoltzTraP2 26.3.1", "known_error": "Our tests don't cover masses that fail their checks, or that are from a gap under 0.1 eV."}, "notes": ["Carrier masses, by BoltzTraP2 on the DFT code's bands in r²SCAN+rVV10 without spin–orbit coupling, whose gap is 0.09 eV. They are averaged over the carriers in all of a band edge's valleys at 300 K, with one relaxation time, and over magnetic domains. The figures in these notes are only a guide, and aren't given as values.", "Values are capped at 50 mₑ. A heavier mass is only rough, and the interpolation's noise can make it far too light.", "The remaining notes are on the crystal's structure and ground state.", "Nearly all the compounds of At from which the hull is built are copies of like elements' compounds, so a missing competing phase is likelier than usual.", "r²SCAN leaves the 4f electron of trivalent Ce at the Fermi level, which can make an insulator a metal. A partly filled 4f shell has several states in r²SCAN, and a calculation can end in one that is up to 0.1 eV per atom above the lowest. Spin–orbit coupling, left out unless a result names it, is strong in At. In our r²SCAN tests it raised four astatides' formation energies by 0.2 eV per At atom, lowered KAtF₄'s by as much, and narrowed the astatides' gaps by up to 0.9 eV.", "Beside the open 4f shell of trivalent Ce, Eu or Yb, the gap in r²SCAN+rVV10 usually opens at the 4f levels, and was 4 to 8 times too narrow in our tests on five oxides.", "r²SCAN+rVV10 can choose the wrong magnetic order, or give one to a crystal that really has none."], "caution": "Some of these results are doubtful; see the notes after them.", "structure": {"cell": {"a": 19.459, "b": 4.337, "c": 10.328, "beta": 107.32}, "sites": [["Ce", "4i", 0.133, 0, 0.0655], ["Ce", "4i", 0.4924, 0, 0.7535], ["B", "4g", 0, 0.315, 0], ["B", "4i", 0.0024, 0, 0.0955], ["At", "2c", 0, 0, 0.5], ["At", "4i", 0.3144, 0, 0.6745], ["At", "4i", 0.3278, 0, 0.156]], "relaxed_in": "r²SCAN+rVV10", "starting_structure": "a guess, made by putting other elements into another crystal's structure, with its cell estimated from like compounds, by learned potentials and a fit to DFT's volumes"}, "values": {"electron_mass_mₑ": null, "hole_mass_mₑ": null}, "ground_state": {"method": "r²SCAN+rVV10", "program": "dft", "energy_above_hull_meV_per_atom": 0, "magnetic_order": "antiferromagnetic", "kind_of_order_is_decided_in_this_method": false}, "notes_on_the_results": {"notes": ["Electrons: 0.11 mₑ along b, 2.42 along c and 320 normal to the bc plane, with a harmonic mean of 0.31. Their density-of-states mass, with all bands and valleys, is 1.55 mₑ. At the edge's own wavevector, the next band of its spin lies 0.28 eV higher. Among the states within 0.1 eV of the edge, that vertical distance falls to about 0.16 eV.", "Holes: 0.096 mₑ along b, 1.71 along c and over 460 normal to the bc plane, with a harmonic mean of 0.27. Their density-of-states mass, with all bands and valleys, is 1.31 mₑ. At the edge's own wavevector, the next band of its spin lies 0.31 eV lower. Among the states within 0.1 eV of the edge, that vertical distance falls to about 0.21 eV.", "The magnetic cell is twice as large as the crystal's primitive cell. That folds the bands, so the next band can be the same one, brought from another wavevector.", "With a gap under 0.1 eV the masses are unsure, since a slight error in the levels could close it, or change a light mass greatly.", "The remaining notes are on the crystal's structure and ground state.", "The magnetic order is undecided, since the states that were compared may fill their orbitals differently.", "A further run with spin–orbit coupling ended with markedly other moments than the ground state's, which may or may not be the coupling's doing."]}, "run_times": {"this_property": ["r²SCAN+rVV10 single point with band energies, with its SCF unconverged, 14 runs (26 atoms, 120 k-points, spin-polarised): from 23 min (bands at 264 k-points) to 62 min (bands at 320 k-points) on 16 vCPUs (Intel Xeon), summing to 9.0 h.", "r²SCAN+rVV10 single point with band energies, 7 runs (26 atoms, 120 k-points, spin-polarised): from 80 min (bands at 1 k-point) to 1.8 h (bands at 320 k-points) on 32 vCPUs (Intel Xeon), summing to 11 h.", "BoltzTraP2, band interpolation and Boltzmann transport (26 atoms, 22 bands, 780 irreducible k-points): 32 s on 4 vCPUs (Intel Xeon).", "Together these used 490 vCPU-hours."]}}